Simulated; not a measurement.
{"formula": "BiCuS2", "space_group": "Pnma", "property": "point defect", "of": {"defect": "F on S's site", "site": ["S", "4c", 0.377, 0.25, 0.6804]}, "method": {"name": "r²SCAN+rVV10 supercell at one k-point, searched from several starting structures in PBEsol, corrected for its size, and set against HSE06's band edges", "program": "VASP 6.6.1, with our DFT code for the band edges and the permittivity, and pydefect 0.10.1 for the correction", "known_error": "Twenty donors' levels were 0.15 eV from measured ones on average, but the seven deeper than 0.1 eV were 0.4 off and the worst 1.4; formation energies were 0.5 eV off for Schottky and Frenkel pairs, nearly all in halides, and a like calculation of neutral oxygen vacancies was 0.8 eV off."}, "notes": ["Charges from +1 to −1 were calculated, in a supercell of 64 atoms whose images lie 9.9 Å apart. There, at one mean-value k-point, away from Γ, VASP relaxed eleven defect structures with PBEsol, and then, with r²SCAN+rVV10, the best at each charge that the defect held. A relaxation stops, often at its first step in the second functional, once it is predicted to gain under 4 meV more in the first or 8 meV in the second, and that gain is counted. One that runs out of steps may have up to 50 meV left. The size correction (after Kumagai and Oba) uses a static permittivity of 17 to 38 by axis. Of two sites it is on the one that is lowest at a charge of +1, by 0.04 eV in PBEsol. Its other charges were started only there, and on another site its levels may differ.", "F₂ is taken as no richer than at 1000 K and 1 bar, and all else is at 0 K.", "Only the nearest neighbours are listed, so longer bonds may be left out.", "The remaining notes are on the crystal's structure and ground state.", "r²SCAN+rVV10 puts Cu's and Ag's filled d levels too high, so such a compound's gap is typically 0.6 to 1.1 eV too narrow, and can close.", "With spin–orbit coupling a gap in r²SCAN+rVV10 is usually too narrow, so it needn't be nearer the real one than the gap without."], "caution": "Some of these results are doubtful; see the notes after them.", "values": {"host_band_gap_eV": 1.3, "stable_charges": [1, 0], "further_charges_may_be_stable": true, "transition_levels": [{"charges": "+1/0", "above_valence_band_eV": 1.28, "below_conduction_band_eV": 0.01, "kind": "shallow donor"}], "formation_energy_with_fermi_level_at_valence_band_top_eV": {"+1": 0.45, "0": 1.73}, "formation_energy_with_fermi_level_in_mid_gap_eV": 1.1, "growth_for_these_energies": {"favours_the_defect": "most", "chemical_potentials_from_elements_at_0_K_eV": {"F": -3.53, "S": -0.69}, "in_equilibrium_with": ["elemental Cu", "solid Bi₂S₃ from the Materials Project", "solid BiF₃ from the Materials Project"]}}, "structure": {"cell": {"a": 6.18, "b": 3.891, "c": 14.362}, "sites": [["Bi", "4c", 0.2323, 0.25, 0.0623], ["Cu", "4c", 0.2443, 0.25, 0.8285], ["S", "4c", 0.1389, 0.25, 0.4011], ["S", "4c", 0.377, 0.25, 0.6804]], "relaxed_in": "r²SCAN+rVV10", "starting_structure": "a measured one from the Crystallography Open Database"}, "ground_state": {"method": "r²SCAN+rVV10", "program": "our DFT code", "energy_above_hull_meV_per_atom": 0, "magnetic_order": "none"}, "notes_on_the_results": {"notes": ["Aligned by the mean electrostatic potential, HSE06's valence-band top lies 0.55 eV below r²SCAN+rVV10's, and its conduction-band bottom 0.02 eV above r²SCAN+rVV10's, whose gap is 0.72 eV with the supercell's settings. These values leave out spin–orbit coupling, which narrows the ground state's gap by 0.17 eV. Unless it is said below, a deep level stays put while those edges move, so its depth changes by that edge's shift.", "The level (+1/0) is shallow: no deeper state of its electron was found by a search that began in PBEsol, and a hydrogen-like model with a calculated band mass of 0.53 free-electron masses binds it by roughly 0.015 eV.", "At a charge of +1, it has 2 Bi at 2.33 Å, where S had 2 Cu at 2.28 Å and 2 Bi at 2.67 Å (of which 2 Cu are now 3.07 to 3.13 Å away), and lies 0.6 Å off the site.", "At a charge of −1 the extra electrons spread widely from each of the search's usual starting structures that settled in PBEsol, whose conduction band lies too low. So four distorted starting structures were relaxed again at a k-point where that band lies 0.46 eV higher. The lowest structure that kept those electrons localised gave no such state back at the usual k-point, with its atoms held. A DX centre isn't ruled out."]}, "run_times": {"this_property": ["Our DFT code, r²SCAN single point, 2 runs (16 atoms): 7 s (24 k-points) and 14 s (112 k-points) on 4 vCPUs (AMD EPYC).", "Our DFT code, r²SCAN single point with band energies, 2 runs (16 atoms, 80 k-points): 9 s (bands at 52 k-points) and 12 s (bands at 103 k-points) on 16 vCPUs (AMD EPYC).", "Our DFT code, r²SCAN single point with band energies, 2 runs (16 atoms): 16 s (80 k-points, bands at 22 k-points) and 18 s (64 k-points, bands at 4 k-points) on 4 vCPUs (AMD EPYC).", "Our DFT code, HSE06 single point with band energies (16 atoms, 64 k-points, bands at 5 k-points): 2.5 min on 32 vCPUs (AMD EPYC).", "Our DFT code, r²SCAN DFPT Γ-point phonons, permittivity and Born charges with their ground state (16 atoms, 80 k-points, 288-point k-mesh for the density and further k-points of its own for the field's response): 4.0 min on 16 vCPUs (AMD EPYC).", "pydefect, finite-size charge corrections, 11 runs: 2 to 3 s each on 4 vCPUs (AMD EPYC), summing to 31 s.", "Its runs, timed or not, include those on the perfect crystal, and any on an element, but not those behind its hull of competing phases."]}}